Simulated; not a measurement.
{"property": "adsorption energy", "adsorbate": "SiMe3(OMe)", "adsorbate_name": "methoxytrimethylsilane", "adsorbate_formula": "C4H12OSi", "surface": "bare β-Mo₂N(001)", "series": ["Adsorption of trimethylsilyl compounds, Me3SiX, on bare β-Mo₂N(001), changing the group X", "Adsorption of SiMe3(OMe) on the bare (100) faces of cubic nitrides and carbides, changing the compound"], "definition": "The energy of the slab with one adsorbate, less those of the relaxed clean slab and the free adsorbate, so that a negative one means binding. It has no zero-point, thermal or spin–orbit term.", "method": "Plane-wave PAW DFT, with a dipole correction and Gaussian smearing of 0.2 eV, extrapolated to none. r²SCAN+rVV10 relaxed the slabs at a cutoff of 570 eV with a shifted 2×2 mesh, and their energies are single points with a Γ-centred 3×3 mesh. rev-vdW-DF2 and vdW-DF2 each relaxed the lowest structure and its references again, with no search of its own (so a looser form may be lower in it) and with the slab scaled to its own lattice, at 510 eV (570 for vdW-DF2). The free adsorbate is in a box, at Γ with 0.01 eV of smearing, relaxed from a conformer that the learned potential OrbMol chose. The DFT code's cutoffs are the middle of a smooth edge, and its single points have its search for lower electronic states. The slab's runs have no spin, though r²SCAN+rVV10 would lower the clean one's free energy at this smearing by 0.04 eV by making it magnetic, which is probably an artefact.", "slab": "The slab was cut from the bulk crystal, with 4 atomic layers. The lowest 2 are held at the bulk's places. The best arrangements from annealing with the learned potential PET-MAD-S were at most 0.01 eV lower in DFT. Its cell has 64 Mo and 32 N, and one adsorbate on one side, which is 0.69 per nm².", "search": "The learned potential PET-MAD with D3 and another learned potential proposed poses from 240 starts and 48 further moves. DFT took a few steps in 10 trials, and went on to relax 4. The search was for the whole molecule, and didn't look for its reactions, whose products may lie much lower. Starts were put in contact, so a barrier may lie between the gas and a structure here.", "known_errors": "Against 5 measured energies of small molecules on RuO₂, IrO₂ and TiN, r²SCAN+rVV10 failed our check. It missed them by 0.47 eV on average (41% of their mean), mostly binding too strongly. The other methods' errors in the energies were 31% in rev-vdW-DF2, 17% in vdW-DF2 and 36% in RPBE. None of those adsorbates had Si. Against the RPA on its own structures, on Cu, Ru, Mo and TiN, r²SCAN+rVV10 bound molecules more strongly by 0.42 eV on average (44%, in 38 cases), and atoms and radicals by 0.45 eV (12%, in 17). rev-vdW-DF2 did so by 21% and 13%. In 70 random cases, two searches that were at least as thorough as this one differed by over 0.05 eV in five (by up to 1.2 eV, or about 50%), and in a sixth only one of them found a minimum with the molecule whole. So a lower structure is missed in a few per cent or more. In 25 cases, 1.3 to 2 times the area moved the energy by 0.02 eV on average (1%), and 0.19 at most. On ten metallic faces two more held layers moved CO's and O's energies by 0.06 eV on average (2%), and by 0.13 at most.", "notes": ["The energies here count from a higher, metastable form."], "adsorption_energy_eV": {"r²SCAN+rVV10": -1.29, "rev-vdW-DF2": -1.09, "vdW-DF2": -0.82}, "agreement": "The 3 functionals agree on the sign. They span 0.47 eV, or 36% of r²SCAN+rVV10's value.", "log10_of_the_desorption_rate_per_s": {"about": "Only an estimate, which takes the binding energy for the barrier. Its prefactor of 1e16 per second is assumed, and could be off by two or three powers of ten. Each 0.1 eV of error in the energy is about another, and r²SCAN+rVV10 mostly binds too strongly, so the true rate is probably higher, and may lie outside the range. A reaction may come first.", "150 °C": {"r²SCAN+rVV10": 1, "range_over_the_functionals": [1, 6]}, "300 °C": {"r²SCAN+rVV10": 5, "range_over_the_functionals": [5, 9]}}, "in_r²SCAN+rVV10": {"geometry": {"about": "A bond here is a distance within 0.4 Å of the sum of two covalent radii, or 0.3 Å with H.", "binding": "Its O is bonded to 1 Mo of the surface.", "bonds_to_the_surface": {"adsorbate O (which had bonds to 1 C and 1 Si) to surface Mo (which had 3 N among its neighbours)": {"ang": [2.3], "bond_index_ICOBI": [0.25]}}, "height_of_its_lowest_O_over_the_outermost_Mo_and_N_ang": 2.2, "its_most_changed_bonds_free_and_adsorbed_ang": {"Si–O": [[1.653, 1.701]], "C–O": [[1.413, 1.441]], "C–H": [[1.092, 1.108], [1.092, 1.103], [1.09, 1.098], [1.096, 1.09]]}, "angles_free_and_adsorbed_deg": {"at its bonded O": [[122.8], [116.4]]}, "largest_move_in_the_slab_but_for_H_ang": {"N": 0.07}, "shortest_distance_to_its_periodic_images_ang": 6.63}, "parts_of_the_energy_eV": {"straining_the_slab": 0.1, "straining_the_adsorbate": 0.17, "joining_the_two_in_those_shapes": -1.56}, "rVV10's_term_within_the_whole_eV": -0.58, "bader_charges_e": {"net_on_the_adsorbate's_atoms": -0.09, "at_its_closest_bonds_before_and_after": {"adsorbate O (which had bonds to 1 C and 1 Si)": [-1.42, -1.4], "surface Mo (which had 3 N among its neighbours)": [0.94, 1.06]}}, "dipole_of_the_free_adsorbate_debye": 0.98, "work_function_clean_and_covered_eV": [3.79, 2.96], "d_band_centre_of_the_clean_site_from_the_fermi_level_eV": {"Mo": -0.35}, "structure": {"about": "In Å, from the slab's nearest atom, with z along the outward normal.", "cell_ang": [[12.014, 0.0, 0.0], [0.0, 12.014, 0.0], [0.0, 0.0, 27.0]], "adsorbate": ["Si -1.92 0.53 3.50", "C -0.30 -0.02 2.77", "H 0.45 -0.26 3.53", "H 0.16 0.77 2.14", "H -0.47 -0.95 2.19", "C -2.03 2.36 3.76", "H -3.03 2.65 4.11", "H -1.31 2.69 4.50", "H -1.83 2.91 2.83", "C -2.18 -0.41 5.09", "H -1.29 -0.29 5.71", "H -2.31 -1.48 4.90", "H -3.03 -0.06 5.68", "C -4.49 0.01 2.94", "O -3.15 0.06 2.41", "H -4.88 -1.00 2.82", "H -5.11 0.72 2.39", "H -4.50 0.28 4.00"], "nearest_atoms_of_the_slab": ["Mo 0.00 0.00 0.00", "Mo -3.03 -0.01 0.11", "N -4.53 -1.53 0.31", "N -1.52 1.53 0.30", "Mo -6.03 -0.01 -0.04", "N 1.51 -1.52 0.35", "Mo -0.01 -3.03 0.06", "Mo 0.02 3.05 0.06", "Mo -3.01 3.02 -0.03", "N -7.52 1.50 0.37", "Mo -6.01 3.00 0.07", "Mo -6.04 -3.04 0.06", "Mo 3.02 0.00 0.06"]}}, "as_the_other_functionals_relaxed_it": {"rev-vdW-DF2": {"lattice_longer_by_percent": 0.3, "bond_from_its_O_to_Mo_ang": 2.3}, "vdW-DF2": {"lattice_longer_by_percent": 2.9, "bond_from_its_O_to_Mo_ang": 2.45}}, "orbital_levels_from_the_vacuum_eV": {"about": "An empty level within 1.2 eV of the vacuum is left out.", "r²SCAN+rVV10": {"free_adsorbate": {"highest_filled": -6.44}}}, "runs_below": "They are those on the slab with its adsorbate, and any that ran out of memory. The references' had like inputs, and are left out with their warnings. The first steps were stopped after six on purpose, which the DFT code can call a failure.", "run_times": ["relaxations with a learned potential, and not DFT (114 atoms): 20 s on one shared H100.", "search for poses with the learned potential PET-MAD-S 1.6.0 and D3 (114 atoms): 1,256 s on 16 vCPUs (AMD EPYC).", "r²SCAN+rVV10 first steps from several poses in the DFT code, 3 runs (114 atoms): 1,151 to 2,334 s each on 8 vCPUs (Intel Xeon).", "r²SCAN+rVV10 relaxation, 4 runs (114 atoms): 540 to 3,070 s each on 8 vCPUs (AMD EPYC, Intel Xeon).", "r²SCAN+rVV10 single point (114 atoms): 1,170 s on 16 vCPUs (Intel Xeon).", "rev-vdW-DF2 relaxation (114 atoms): 315 s on 8 vCPUs (AMD EPYC).", "rev-vdW-DF2 single point (114 atoms): 96 s on 16 vCPUs (AMD EPYC).", "vdW-DF2 relaxation (114 atoms): 1,080 s on 8 vCPUs (AMD EPYC).", "vdW-DF2 single point (114 atoms): 191 s on 16 vCPUs (Intel Xeon)."]}